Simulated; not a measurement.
{"material": "amorphous As₃₄Ga₂₄Se₄₂", "nominal_atomic_percent": {"As": 34.0, "Ga": 24.0, "Se": 42.0}, "how_its_cells_were_made": "A learned potential (a NEP) cooled 6 melts of about 100 atoms (starting temperature 1200 K) at 0.7 K/ps, under 0.3 GPa, and another, PET-MAD, annealed them. VASP, in r²SCAN+rVV10 without spin, then relaxed each glass's atoms and volume at 0 K. The melts were cooled under a load, which was chosen to bring six trial glasses near their measured densities. So fast a quench leaves more disorder than a real glass has, and the composition may really crystallise or unmix.", "cell": "Number 2 of 6. One cell's values scatter about the glass's.", "atoms_in_the_cell": {"As": 34, "Ga": 24, "Se": 42}, "structure": {"method": "A learned potential's quench, last relaxed in r²SCAN+rVV10 by our DFT code.", "cubic_cell_side_angstrom": 13.844, "positions_angstrom": {"As": [[1.51, 11.94, 7.33], [9.64, 4.25, 3.96], [5.54, 5.63, 8.04], [1.85, 5.25, 12.48], [1.45, 7.81, 4.18], [4.66, 10.4, 6.39], [8.14, 12.73, 10.73], [3.56, 11.15, 8.48], [7.24, 10.72, 2.71], [12.06, 11.03, 7.51], [3.88, 11.27, 2.07], [1.14, 2.06, 5.43], [9.14, 4.64, 6.29], [0.54, 4.59, 9.17], [0.87, 10.18, 3.97], [6.37, 12.06, 5.64], [2.17, 7.23, 11.07], [13.73, 13.79, 4.98], [11.9, 9.02, 8.95], [2.62, 11.97, 4.05], [8.38, 13.5, 13.13], [5.12, 9.53, 3.33], [5.87, 12.79, 2.29], [3.33, 7.35, 5.71], [2.8, 5.73, 9.17], [8.23, 2.12, 6.35], [6.67, 9.25, 7.47], [13.47, 5.02, 11.41], [9.37, 11.62, 0.52], [0.25, 10.05, 6.37], [0.82, 13.18, 2.8], [7.34, 10.22, 0.24], [6.26, 12.42, 13.72], [13.7, 11.95, 9.19]], "Ga": [[13.27, 2.67, 12.08], [7.8, 3.59, 9.6], [10.81, 2.11, 9.16], [13.48, 7.73, 7.47], [1.76, 1.31, 1.63], [10.55, 6.47, 3.51], [9.56, 3.41, 12.3], [0.68, 2.12, 8.84], [12.54, 8.57, 1.07], [4.21, 13.52, 8.34], [5.37, 5.69, 11.81], [10.0, 5.79, 0.52], [9.64, 7.19, 6.65], [2.94, 0.41, 12.05], [12.75, 12.08, 1.6], [6.42, 6.2, 1.79], [0.06, 9.88, 12.37], [4.98, 12.11, 11.56], [3.63, 4.39, 3.71], [10.87, 11.01, 12.57], [11.56, 0.92, 4.34], [11.74, 2.46, 1.66], [6.88, 5.61, 5.92], [2.58, 7.33, 2.04]], "Se": [[3.66, 1.39, 0.25], [5.82, 3.26, 8.2], [6.71, 10.72, 10.76], [11.63, 10.19, 2.54], [0.77, 9.86, 10.1], [12.58, 1.26, 7.8], [11.17, 0.11, 1.96], [11.41, 7.87, 5.23], [13.13, 12.13, 13.06], [1.09, 8.92, 0.61], [11.75, 8.71, 12.58], [2.95, 1.94, 3.79], [2.64, 5.01, 1.68], [6.07, 4.68, 3.73], [4.91, 0.55, 10.53], [7.03, 6.06, 9.93], [0.03, 2.86, 0.65], [2.74, 11.86, 12.12], [5.61, 0.27, 6.48], [7.47, 2.52, 11.67], [11.13, 1.61, 11.62], [6.41, 4.78, 13.78], [9.62, 8.22, 8.75], [8.08, 11.12, 7.1], [12.18, 6.25, 1.69], [9.63, 3.35, 0.93], [3.57, 4.01, 11.25], [2.81, 5.02, 5.83], [10.1, 4.35, 9.16], [10.25, 11.71, 10.37], [0.81, 1.0, 10.99], [8.68, 7.31, 1.95], [2.57, 1.62, 7.45], [4.87, 8.09, 1.4], [4.33, 7.88, 11.77], [13.09, 5.35, 7.35], [9.32, 0.52, 4.9], [10.01, 5.74, 12.04], [8.72, 1.09, 8.44], [11.95, 3.34, 4.01], [7.49, 7.97, 5.46], [2.24, 7.83, 7.86]]}}, "density": {"method": "The volume that VASP's r²SCAN+rVV10 gave after the learned potential's quench.", "known_error": "It was about 4% under the measured density in 32 chalcogenide glasses and films.", "g_per_cm3": 4.72}, "thermal_conductivity": {"method": "Calculated by the harmonic theory of Allen and Feldman, in r²SCAN+rVV10 without spin, by our plane-wave PAW DFT code. That relaxed the cell's atoms again at its volume, to 0.003 eV/Å, and found its force constants by perturbation theory, at 420 eV and Γ. They were interpolated to 4×4×4 wavevectors, with the long-ranged forces of the Born charges. A mode's diffusivity sums its couplings to the others by the heat flux, and we gave that sum's delta function a Gaussian's standard deviation of 0.47 meV, which is four spacings of the lower half of the modes. The modes have Bose–Einstein statistics, and the structure is frozen at every temperature. Anharmonicity, the long free paths of sound waves, any electrons' heat and a film's interfaces are left out.", "known_error": "It usually reads low, and it failed its check on changes. For about 35 chalcogenide glasses and films at room temperature, it gave a median of about 0.75 of the measured value, and 0.6 to 1.15 for eight in ten. Most bulk selenides read about 0.7, as did Ge₂Sb₂Te₅, the best-measured film, while one laboratory's films and two Te-rich glasses mostly read high. It followed the changes among bulk Ge–Ga–Se glasses, but among like tellurides it did worse than assuming none. Other temperatures are unchecked, and many such glasses soften or crystallise below 600 K.", "at_300_k_w_per_m_k": 0.199, "along_x_y_and_z_at_300_k_w_per_m_k": [0.212, 0.167, 0.22], "by_temperature_w_per_m_k": {"100 K": 0.172, "150 K": 0.187, "200 K": 0.194, "250 K": 0.198, "300 K": 0.199, "400 K": 0.202, "500 K": 0.202, "600 K": 0.203}}, "dielectric_response": {"method": "Perturbation theory in r²SCAN+rVV10 by our DFT code, on one shifted k-point, with the ions' part from the harmonic modes at Γ. One soft mode can dominate that part in a cell.", "known_error": "These weren't checked against measurements, and defect levels in a quenched cell's gap can inflate them. In 99 chalcogenide cells the electronic constant was a median 6% above that of a method in VASP, and the static one 9%. In this cell, the program warned that the k-points may be too few for this response.", "electronic_dielectric_constant": 9.33, "static_dielectric_constant": 16.8, "mean_born_charges_e": {"As": 0.44, "Ga": 2.58, "Se": -1.83}}, "run_times": ["r²SCAN+rVV10 relaxation, perturbation theory with a field and Allen–Feldman sums in our DFT code (100 atoms): 2,522 s on 16 vCPUs (AMD EPYC)."]}